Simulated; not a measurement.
{"formula": "Ba2FeV2O9", "space_group": "P2_1/m", "property": "band gap and magnetic moments under pressure", "method": {"name": "r²SCAN+U (U = 2.5 eV on Fe and 1 eV on V), from cells of slightly less and more volume with the shape and atoms relaxed, at 0 K", "program": "dft", "known_error": "In our tests of r²SCAN on nine mostly stiff crystals without moments, the gap's dE/d ln V was on average 1.0 eV from the measured one and its dE/dP 7 meV per GPa, though a soft crystal's error per GPa can be many times that, and those tests say nothing of a magnet's slopes."}, "notes": ["The remaining notes are on the crystal's structure and ground state.", "In our tests on oxides, the gap in r²SCAN with a U missed measured ones by 0.5 eV on average, and was about as often too wide as too narrow.", "r²SCAN+U can choose the wrong magnetic order, or give one to a crystal that really has none."], "caution": "Some of these results are doubtful; see the notes after them.", "values": {"gap_slope_with_pressure_meV_per_GPa": null, "gap_slope_with_log_volume_eV": null, "least_direct_gap_slope_with_log_volume_eV": null, "log_moment_slope_with_log_volume": 0.05, "hydrostatic_bulk_modulus_GPa": 51.6}, "structure": {"cell": {"a": 8.451, "b": 5.824, "c": 9.323, "beta": 114.34}, "sites": [["Ba", "2e", 0.293, 0.25, 0.4064], ["Ba", "2e", 0.7005, 0.25, 0.2299], ["Fe", "2a", 0, 0, 0], ["V", "2e", 0.5795, 0.25, 0.8054], ["V", "2e", 0.99, 0.25, 0.6851], ["O", "2e", 0.1241, 0.25, 0.5953], ["O", "2e", 0.1433, 0.25, 0.0676], ["O", "2e", 0.4793, 0.25, 0.9261], ["O", "2e", 0.7843, 0.25, 0.5511], ["O", "2e", 0.8125, 0.25, 0.918], ["O", "4f", 0.0252, 0.4995, 0.8008], ["O", "4f", 0.4889, 0.5177, 0.3134]], "relaxed_in": "r²SCAN+U (U = 2.5 eV on Fe and 1 eV on V)", "starting_structure": "a calculated one from the Alexandria database"}, "ground_state": {"method": "r²SCAN+U", "program": "dft", "energy_above_hull_meV_per_atom": 43, "band_gap_eV": 0.74, "magnetic_order": "ferromagnetic", "kind_of_order_is_decided_in_this_method": false}, "notes_on_the_results": {"notes": ["With 2% less and more volume (steps of 0.02 in ln V), and the shape and atoms relaxed, in the same magnetic order, the pressure changes by +1.05 and −1.01 GPa, which is a bulk modulus of 51.6 GPa. Each 1% of volume changes a by 0.72%, b by 0.01% and c by 0.38%, and the angles too.", "The r²SCAN+U gap changes by +41 meV when squeezed and by −32 meV when stretched. Those make no single slope. The squeezed side alone gives a dE/d ln V of −2.03 eV and the stretched side −1.60, and neither counts as a result.", "The least direct gap changes by +41 meV when squeezed and by −32 meV when stretched. Those make no single slope. The squeezed side alone gives a dE/d ln V of −2.07 eV and the stretched side −1.61, and neither counts as a result.", "The integral of the spin density's size, which is 0.31 μB per atom, changes by −0.11% when squeezed and by +0.09% when stretched, so d ln m/d ln V is 0.05. The net moment doesn't change.", "The remaining notes are on the crystal's structure and ground state.", "The magnetic order is undecided, since the lowest states are too close to rank with confidence."]}, "run_times": {"this_property": ["r²SCAN+U relaxation in a fixed cell, 9 runs (28 atoms, 96 k-points, spin-polarised): from 48 s (4 steps) to 3.2 min (6 steps) on 16 vCPUs, summing to 13 min.", "r²SCAN+U single point with band energies, 3 runs (28 atoms, 96 k-points, bands at 37 k-points, spin-polarised): 31 to 40 s each on 16 vCPUs (AMD EPYC), summing to 1.8 min.", "Together these used 4.0 vCPU-hours."]}}